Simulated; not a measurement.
{"formula": "InGaTeO6", "space_group": "P-31c", "property": "band gap", "method": {"name": "HSE06, without phonons or spin–orbit coupling, but for the values that name the coupling", "program": "dft", "known_error": "In our tests on 31 oxides and halides of Zn, Cd, Ga, In, Ge, Sn or Sb, HSE06's gap was nearly always narrower than the measured one, by 0.55 eV on average."}, "notes": ["The change that spin–orbit coupling makes to the gap is from HSE06 made self-consistent with it."], "values": {"band_gap_eV": 3.4, "gap_type": "indirect", "valence_top_at": "M", "conduction_bottom_at": "Γ", "least_direct_gap_eV": 3.57, "least_direct_gap_at": "Γ", "band_gap_with_spin_orbit_eV": 3.4, "least_direct_gap_with_spin_orbit_eV": 3.57}, "structure": {"cell": {"a": 5.081, "c": 9.195}, "sites": [["In", "2b", 0, 0, 0], ["Ga", "2c", "1/3", "2/3", 0.25], ["Te", "2d", "2/3", "1/3", 0.25], ["O", "12i", 0.0073, 0.36, 0.6351]], "relaxed_in": "r²SCAN", "starting_structure": "a calculated one from the Alexandria database"}, "ground_state": {"method": "r²SCAN", "program": "dft", "energy_above_hull_meV_per_atom": 14, "band_gap_eV": 2.28, "band_gap_with_spin_orbit_eV": 2.29, "magnetic_order": "none"}, "run_times": {"this_property": ["HSE06 single point with band energies, 2 runs (18 atoms): 19 s (32 k-points, bands at 1 k-point) and 28 s (48 k-points, bands at 3 k-points) on 16 vCPUs (AMD EPYC).", "HSE06+SOC single point with band energies (18 atoms, 32 k-points, bands at 1 k-point): 1.8 min on 32 vCPUs (AMD EPYC).", "Together these used 70 vCPU-minutes."]}}